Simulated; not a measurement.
{"formula": "Al2O3", "space_group": "C2/m", "property": "band gap under pressure", "method": {"name": "r²SCAN, from cells of slightly less and more volume with the shape and atoms relaxed, at 0 K", "program": "dft", "known_error": "In our tests of r²SCAN on nine mostly stiff crystals without moments, the gap's dE/d ln V was on average 1.0 eV from the measured one and its dE/dP 7 meV per GPa, though a soft crystal's error per GPa can be many times that."}, "notes": ["The remaining notes are on the crystal's structure and ground state.", "A crystal with this formula and space group has been made, but this one began from another, predicted structure, and needn't have the same arrangement of atoms.", "The gap in r²SCAN is typically 20 to 30% too narrow, by our tests."], "values": {"gap_slope_with_pressure_meV_per_GPa": 56.5, "gap_slope_with_log_volume_eV": -7.99, "least_direct_gap_slope_with_log_volume_eV": -7.99, "hydrostatic_bulk_modulus_GPa": 141}, "measured": ["Measured on Al2O3 (corundum, R-3c): bulk modulus 250 GPa.", "Measured on Al2O3 (R-3c): bulk modulus 255 GPa.", "Measured on Al2O3 (phase not stated): bulk modulus 252.1 GPa (adiabatic, ultrasonic)."], "structure": {"cell": {"a": 9.738, "b": 3.261, "c": 7.147, "beta": 104.64}, "sites": [["Al", "4i", 0.115, 0, 0.4313], ["Al", "4i", 0.238, 0, 0.8433], ["O", "4i", 0.0734, 0, 0.6664], ["O", "4i", 0.1923, 0, 0.0869], ["O", "4i", 0.3242, 0, 0.6234]], "relaxed_in": "r²SCAN", "starting_structure": "a calculated one from the Alexandria database"}, "ground_state": {"method": "r²SCAN", "program": "dft", "energy_above_hull_meV_per_atom": 88, "band_gap_eV": 5.52, "magnetic_order": "none"}, "notes_on_the_results": {"notes": ["With 2% less and more volume (steps of 0.02 in ln V), and the shape and atoms relaxed, the pressure changes by +2.94 and −2.72 GPa, which is a bulk modulus of 141 GPa. Each 1% of volume changes a by 0.42%, b by 0.15% and c by 0.46%, and the angles too.", "The r²SCAN gap changes by +161 meV when squeezed and by −159 meV when stretched, so dE/d ln V is −7.99 eV and dE/dP is 56.5 meV per GPa.", "The gap stays direct, so the least direct gap has nearly the same slope.", "The remaining notes are on the crystal's structure and ground state.", "The crystal lies 88 meV per atom above another structure of this formula, a measured one (COD 2300448) in space group R-3c."]}, "run_times": {"this_property": ["r²SCAN relaxation in a fixed cell, 5 runs (10 atoms, 384 k-points): from 6 s (3 steps) to 14 s (5 steps) on 16 vCPUs, summing to 57 s.", "r²SCAN relaxation in a fixed cell, 4 runs (10 atoms, 384 k-points, 4 steps): 9 to 11 s each on 16 vCPUs (AMD EPYC), summing to 42 s.", "r²SCAN single point with band energies, 3 runs (10 atoms, 108 k-points, bands at 81 k-points): 9 to 10 s each on 4 vCPUs (AMD EPYC), summing to 28 s.", "Together these used 28 vCPU-minutes."]}}